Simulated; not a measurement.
{"material": "amorphous SiO₂/largely crystalline HfO₂ with an oxide layer of 75% Zr and 25% Lu", "family": "dipole layers between amorphous silica and largely crystalline hafnia", "design": {"dopant": "Zr", "codopant": "Lu", "share": 25}, "added_cations_1e14_per_cm2": {"Lu": 1.81, "Zr": 5.44}, "method": "Learned potentials made this structure. NEP89 quenched the two films, and PET-MAD relaxed them, and then, with every mass set to 25 u, melted the middle of the stack at 5000 K, held it at 3200 K for 4.5 ps, cooled it to 1400 K in 9 ps and then to 100 K, and relaxed it. r²SCAN at 500 eV (PAW, Γ point, dipole correction) then relaxed it for up to 12 steps, towards 0.12 eV/Å. Atoms tagged 0 stayed where the potentials put them, and those tagged 2 moved as one body. The undoped stacks' and crystalline oxides' values were calculated beforehand in the DFT code, with the same PAW files. A threshold shift is the vacuum step of a blank, which is the same stack with a layer of HfO₂, less this stack's.", "check_against_measurements": "This method missed its check: for six elements, differences between mean shifts were 0.32 V off, where 0.25 was allowed and predicting no change gives 0.44. That supports a large change's direction, and not its size. The other quantities are unchecked. No measured shift was compared for Lu. No measured shift was compared for Zr.", "limits": "There is no silicon channel, gate metal or fixed charge, and the layer was put at the interface by hand. The potentials have no explicit long-range electrostatics. PET-MAD's energies favour large dipoles more than r²SCAN's do, so it probably exaggerates differences between layers. The slab's free faces can set its gap. The melt's height is fixed by an assumed volume for each oxide, which the added thickness mostly repeats.", "note": "This is one small glass. Its step scatters from glass to glass by 0.6 to 1.2 V, depending on the layer, so only the mean of many is a prediction. A state's shares are as the DFT code divides it among the atoms, and another division would give other shares.", "zero_of_the_shifts": "The blank only adds HfO₂ to HfO₂, which should shift nothing, yet its vacuum step lies 0.26 ± 0.05 V from that of the stack with no layer, for an unknown cause. So the zero of these shifts is unsure by about that much, and those from the blank were mostly more negative than the measured ones. This layer's mean shift is negative from the blank and positive from the stack with no layer, so the calculation doesn't show which way it moves a threshold.", "threshold_shift_of_all_cells_V": {"mean": -0.093, "standard_error": 0.061, "cells": 127, "mean_from_the_stack_with_no_layer": 0.165}, "r2SCAN": {"vacuum_step_hafnia_less_silica_eV": 0.223, "slab_gap_eV": 2.376, "highest_filled_state_shares": {"O": 0.93, "Si": 0.0, "Hf": 0.03, "Zr": 0.01, "Lu": 0.02}, "lowest_empty_state_shares": {"O": 0.53, "Si": 0.45, "Hf": 0.0, "Zr": 0.02, "Lu": 0.0}, "threshold_shift_V": -1.794, "largest_force_left_eV_per_angstrom": 0.046, "dopants": {"Lu": {"effective_coordination_number": 4.84, "oxygen_bond_angstrom": 2.183, "share_of_its_oxygens_on_Si": 0.3, "share_of_its_oxygens_on_Hf": 0.5}, "Zr": {"effective_coordination_number": 5.4, "oxygen_bond_angstrom": 2.088, "share_of_its_oxygens_on_Si": 0.44, "share_of_its_oxygens_on_Hf": 0.56}}, "Si_O_Si_bridges": 40, "oxygens_on_one_Si": 15, "O_O_bonds": 0}, "structure_from_the_learned_potentials": {"cell_angstrom": [10.5, 10.5, 29.0], "elements": "O Si Si O O Si Si O O Si O O O O O O Si Si O O O O O Si O O O O O Si O O Si Si Si O O O O O Si O Si O O Si O Si O O O O O O Si Si Si O Si O Si O O O O O Si Si Si O O O O O O O Hf O O Hf Hf O Hf O Hf O O Hf O O O Hf O O Hf O Hf O O Hf O O O O Hf O O O Hf Hf O O O Hf O Hf O Hf O O O Hf O Hf O Hf O O O Hf O O Hf O O Hf O Hf O O O Hf O O O Zr O O O O Zr Zr O O Lu Zr Zr O Zr O Lu O O O O O O", "tags": "01110110100100100000110011110000010110001101001101000110001101001101100012212112121121211212222111121122221221122221211121122112121112212211212211111111111111111111111", "positions_angstrom": [[3.617, 1.126, 7.305], [1.094, 4.542, 12.698], [7.663, 7.966, 14.695], [8.009, 0.925, 10.044], [2.63, 7.328, 5.478], [7.205, 7.965, 11.683], [1.316, 1.989, 10.755], [6.095, 4.151, 5.715], [7.248, 9.548, 11.653], [1.507, 3.139, 6.101], [9.418, 0.23, 5.932], [0.691, 7.936, 9.759], [2.141, 4.634, 5.862], [0.182, 6.115, 5.924], [6.018, 3.116, 10.18], [10.441, 2.784, 5.769], [6.279, 2.517, 5.905], [1.749, 6.162, 6.254], [7.219, 9.412, 6.784], [8.988, 1.961, 7.855], [1.32, 0.898, 11.939], [8.038, 4.311, 16.183], [2.459, 2.173, 5.204], [8.832, 9.543, 6.885], [4.816, 3.403, 12.684], [3.2, 8.495, 10.175], [8.487, 7.494, 10.668], [0.073, 9.107, 12.133], [9.32, 8.074, 6.488], [2.61, 7.685, 8.574], [4.846, 8.746, 6.245], [6.202, 2.205, 7.504], [6.778, 5.261, 6.706], [7.715, 0.587, 11.6], [9.443, 6.507, 6.86], [0.084, 1.481, 9.809], [7.402, 3.856, 12.488], [1.699, 2.822, 7.696], [9.465, 6.393, 8.492], [7.808, 2.2, 5.454], [0.077, 0.137, 12.69], [4.138, 1.062, 14.195], [3.26, 8.761, 6.021], [1.194, 6.057, 12.009], [5.09, 1.649, 5.189], [9.194, 1.832, 6.23], [2.661, 1.823, 9.842], [2.548, 8.13, 14.886], [9.324, 9.931, 8.383], [5.72, 7.488, 11.119], [3.969, 6.852, 8.887], [2.619, 8.9, 7.499], [6.53, 4.688, 8.205], [9.11, 0.821, 12.408], [6.16, 3.064, 11.853], [3.077, 2.262, 8.332], [6.088, 8.315, 7.151], [6.265, 6.781, 6.661], [9.697, 7.442, 9.662], [1.13, 3.463, 11.429], [3.602, 1.123, 5.674], [6.504, 1.456, 12.14], [8.343, 5.433, 6.361], [1.749, 6.509, 7.862], [2.95, 5.259, 16.552], [2.588, 8.609, 13.325], [5.746, 3.326, 8.582], [9.268, 0.966, 9.073], [4.818, 7.848, 9.836], [5.972, 8.356, 8.784], [3.092, 10.142, 5.171], [4.138, 3.494, 8.432], [6.629, 9.194, 15.111], [0.316, 7.914, 21.805], [0.364, 9.666, 23.76], [4.385, 9.561, 19.771], [1.73, 9.664, 22.285], [9.222, 8.249, 14.806], [4.038, 7.643, 18.043], [6.979, 2.657, 22.304], [0.086, 7.751, 19.644], [5.568, 0.912, 21.815], [5.652, 0.826, 19.618], [1.283, 4.261, 18.009], [9.571, 4.408, 23.396], [9.48, 6.104, 19.575], [8.423, 9.662, 23.825], [0.082, 4.387, 19.621], [2.315, 4.353, 13.761], [8.09, 4.407, 22.017], [1.962, 2.64, 15.797], [6.979, 6.158, 22.303], [3.166, 9.662, 23.82], [8.425, 6.161, 23.825], [1.73, 2.663, 22.282], [1.409, 6.947, 15.027], [5.507, 7.831, 19.716], [7.348, 1.929, 15.378], [9.22, 1.256, 18.68], [6.982, 9.659, 22.299], [1.667, 9.679, 20.056], [3.946, 1.228, 18.639], [5.609, 2.657, 23.776], [5.563, 4.407, 21.817], [1.729, 6.164, 22.285], [2.845, 7.914, 22.001], [9.616, 9.536, 19.865], [8.093, 7.909, 22.012], [9.569, 7.91, 23.395], [5.622, 4.63, 19.671], [3.812, 4.078, 18.871], [5.565, 7.903, 21.817], [8.424, 2.657, 23.829], [9.571, 0.911, 23.394], [5.61, 6.156, 23.776], [3.043, 2.727, 17.613], [0.313, 4.413, 21.804], [3.054, 9.642, 18.265], [4.262, 6.206, 19.991], [1.132, 2.615, 20.149], [0.366, 2.663, 23.761], [0.605, 0.889, 16.056], [6.391, 2.696, 20.051], [4.312, 4.411, 23.398], [5.608, 9.66, 23.766], [2.849, 5.952, 18.509], [1.48, 6.048, 20.105], [2.847, 0.912, 21.999], [6.796, 6.252, 20.28], [4.312, 7.91, 23.398], [0.377, 0.318, 14.223], [6.666, 8.336, 18.11], [0.389, 0.771, 19.669], [2.843, 4.416, 22.001], [0.365, 6.161, 23.762], [8.276, 9.741, 18.387], [0.318, 0.917, 21.803], [4.313, 0.91, 23.396], [9.822, 10.021, 16.857], [8.888, 3.956, 18.56], [8.096, 0.91, 22.009], [8.262, 5.767, 17.595], [3.166, 2.663, 23.812], [3.166, 6.164, 23.817], [6.923, 9.753, 20.161], [3.764, 2.886, 14.366], [7.182, 6.869, 15.809], [10.356, 4.372, 13.746], [7.378, 7.411, 13.158], [1.884, 9.255, 15.92], [8.182, 2.468, 17.219], [1.201, 4.823, 15.761], [1.627, 0.841, 17.898], [6.317, 5.342, 17.97], [8.429, 3.469, 14.286], [1.642, 7.968, 11.794], [5.44, 7.942, 16.468], [4.554, 2.684, 16.273], [0.032, 8.028, 16.312], [10.157, 5.937, 16.541], [5.648, 0.691, 15.643], [6.815, 0.785, 17.856], [9.843, 2.389, 16.079], [4.509, 9.798, 16.83], [4.007, 7.573, 15.17], [1.446, 7.794, 18.122], [9.162, 7.858, 17.914]]}, "structure_after_r2SCAN": {"cell_angstrom": [10.5, 10.5, 29.0], "elements": "O Si Si O O Si Si O O Si O O O O O O Si Si O O O O O Si O O O O O Si O O Si Si Si O O O O O Si O Si O O Si O Si O O O O O O Si Si Si O Si O Si O O O O O Si Si Si O O O O O O O Hf O O Hf Hf O Hf O Hf O O Hf O O O Hf O O Hf O Hf O O Hf O O O O Hf O O O Hf Hf O O O Hf O Hf O Hf O O O Hf O Hf O Hf O O O Hf O O Hf O O Hf O Hf O O O Hf O O O Zr O O O O Zr Zr O O Lu Zr Zr O Zr O Lu O O O O O O", "tags": "01110110100100100000110011110000010110001101001101000110001101001101100012212112121121211212222111121122221221122221211121122112121112212211212211111111111111111111111", "positions_angstrom": [[3.617, 1.126, 7.305], [1.302, 4.477, 12.548], [8.021, 7.815, 14.498], [8.071, 0.904, 10.066], [2.63, 7.328, 5.478], [7.305, 7.907, 11.595], [1.368, 1.915, 10.695], [6.095, 4.151, 5.715], [7.268, 9.494, 11.641], [1.507, 3.139, 6.101], [9.418, 0.23, 5.932], [0.874, 7.909, 9.646], [2.141, 4.634, 5.862], [0.182, 6.115, 5.924], [6.083, 3.055, 10.141], [10.441, 2.784, 5.769], [6.279, 2.517, 5.905], [1.749, 6.162, 6.254], [7.219, 9.412, 6.784], [8.988, 1.961, 7.855], [1.377, 0.848, 11.882], [8.354, 4.163, 16.026], [2.459, 2.173, 5.204], [8.832, 9.543, 6.885], [5.146, 3.505, 12.685], [3.316, 8.546, 10.187], [8.612, 7.57, 10.572], [0.211, 9.008, 11.946], [9.32, 8.074, 6.488], [2.61, 7.685, 8.574], [4.846, 8.746, 6.245], [6.202, 2.205, 7.504], [6.778, 5.261, 6.706], [7.8, 0.511, 11.611], [9.443, 6.507, 6.86], [0.15, 1.422, 9.737], [7.752, 3.753, 12.255], [1.699, 2.822, 7.696], [9.465, 6.393, 8.492], [7.808, 2.2, 5.454], [0.194, -0.01, 12.609], [4.437, 1.02, 13.98], [3.26, 8.761, 6.021], [1.386, 5.971, 11.836], [5.09, 1.649, 5.189], [9.194, 1.832, 6.23], [2.721, 1.737, 9.809], [2.912, 7.99, 14.692], [9.324, 9.931, 8.383], [5.816, 7.406, 11.064], [3.969, 6.852, 8.887], [2.619, 8.9, 7.499], [6.53, 4.688, 8.205], [9.216, 0.675, 12.406], [6.395, 3.045, 11.789], [3.077, 2.262, 8.332], [6.088, 8.315, 7.151], [6.265, 6.781, 6.661], [9.856, 7.428, 9.634], [1.201, 3.41, 11.285], [3.602, 1.123, 5.674], [6.632, 1.431, 12.146], [8.343, 5.433, 6.361], [1.749, 6.509, 7.862], [3.3, 5.114, 16.279], [2.874, 8.59, 13.165], [5.746, 3.326, 8.582], [9.293, 0.955, 9.062], [4.848, 7.832, 9.844], [5.972, 8.356, 8.784], [3.092, 10.142, 5.171], [4.138, 3.494, 8.432], [7.003, 9.054, 14.895], [0.759, 7.722, 21.529], [0.807, 9.473, 23.484], [4.802, 9.354, 19.509], [2.173, 9.472, 22.009], [9.584, 8.079, 14.56], [4.414, 7.468, 17.786], [7.422, 2.465, 22.028], [0.49, 7.576, 19.4], [6.011, 0.72, 21.539], [6.031, 0.63, 19.369], [1.636, 4.096, 17.747], [10.014, 4.216, 23.12], [9.889, 5.932, 19.335], [8.866, 9.469, 23.55], [0.471, 4.212, 19.383], [2.556, 4.206, 13.54], [8.533, 4.215, 21.741], [2.273, 2.493, 15.61], [7.422, 5.966, 22.027], [3.609, 9.47, 23.544], [8.868, 5.969, 23.549], [2.173, 2.471, 22.007], [1.754, 6.818, 14.769], [5.907, 7.624, 19.456], [7.669, 1.796, 15.192], [9.624, 1.105, 18.43], [7.425, 9.467, 22.023], [2.075, 9.489, 19.783], [4.291, 1.038, 18.464], [6.052, 2.465, 23.5], [6.006, 4.215, 21.541], [2.172, 5.972, 22.009], [3.288, 7.722, 21.725], [10.025, 9.368, 19.613], [8.537, 7.717, 21.736], [10.012, 7.718, 23.119], [5.992, 4.438, 19.406], [4.165, 3.902, 18.635], [6.008, 7.711, 21.541], [8.867, 2.465, 23.553], [10.014, 0.718, 23.118], [6.053, 5.964, 23.5], [3.349, 2.524, 17.462], [0.757, 4.22, 21.528], [3.441, 9.461, 18.024], [4.651, 6.024, 19.74], [1.567, 2.43, 19.848], [0.809, 2.471, 23.485], [0.919, 0.769, 15.872], [6.791, 2.509, 19.736], [4.755, 4.219, 23.122], [6.052, 9.468, 23.49], [3.239, 5.778, 18.248], [1.884, 5.852, 19.84], [3.29, 0.719, 21.723], [7.225, 6.049, 19.988], [4.755, 7.718, 23.122], [0.61, 0.022, 14.117], [7.047, 8.16, 17.848], [0.783, 0.581, 19.419], [3.286, 4.224, 21.726], [0.808, 5.969, 23.486], [8.651, 9.561, 18.155], [0.761, 0.725, 21.528], [4.757, 0.718, 23.12], [10.199, 9.84, 16.657], [9.241, 3.802, 18.361], [8.539, 0.718, 21.733], [8.606, 5.633, 17.43], [3.61, 2.47, 23.536], [3.61, 5.972, 23.541], [7.342, 9.574, 19.896], [4.059, 2.825, 14.27], [7.548, 6.718, 15.603], [10.607, 4.337, 13.638], [7.624, 7.25, 12.995], [2.279, 9.08, 15.766], [8.511, 2.312, 17.053], [1.511, 4.677, 15.568], [1.998, 0.663, 17.654], [6.624, 5.214, 17.709], [8.708, 3.35, 14.13], [1.83, 7.898, 11.745], [5.795, 7.777, 16.231], [4.87, 2.488, 16.143], [0.39, 7.876, 16.094], [10.49, 5.794, 16.332], [5.98, 0.552, 15.396], [7.187, 0.6, 17.615], [10.15, 2.244, 15.835], [4.89, 9.638, 16.59], [4.38, 7.416, 14.885], [1.816, 7.586, 17.865], [9.53, 7.692, 17.697]]}, "run_times": ["melt and quench of 2 cells with the learned potential PET-MAD, 64 runs (167 atoms): 2,313 to 8,141 s each on 4 vCPUs (AMD EPYC, Intel Xeon).", "r²SCAN relaxation, 128 runs (167 atoms): 123 to 738 s each on 16 vCPUs (AMD EPYC, Intel Xeon).", "HSE06 single point, 4 runs (167 atoms): 659 to 696 s each on 16 vCPUs (AMD EPYC)."]}